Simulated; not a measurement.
{"formula": "Cs3AlSb2", "space_group": "Ibam", "property": "refractive index and optical absorption", "method": {"name": "r²SCAN+rVV10 by independent particles, moved to HSE06's gap, without excitons, local fields, phonons or spin–orbit coupling", "program": "dft", "known_error": "In our tests on 54 crystals with direct gaps over 1.2 eV, it missed the refractive index measured below the gap by 3% on average, while Abbe numbers were about a quarter too high, and absorption near the edge was often only half the measured."}, "notes": ["If p, d or f levels of Sb form a band edge, spin–orbit coupling mixes them, which can brighten a weak or forbidden transition, though not one that parity forbids, and can shrink the spread between polarisations.", "The onsets share the error of HSE06's gap. In our tests on 150 semiconductors to which it gave 1 to 4 eV, HSE06 missed the measured gap by 0.3 eV on average, and was up to about 1 eV too narrow in ionic ones.", "The remaining notes are on the crystal's structure and ground state.", "Without spin–orbit coupling, a narrow gap in r²SCAN+rVV10 of a compound of Sb, Te, Hg or Tl can be too wide as well as too narrow."], "caution": "Some of these results are doubtful; see the notes after them.", "structure": {"cell": {"a": 8.883, "b": 16.055, "c": 7.36}, "sites": [["Cs", "4a", 0, 0, 0.25], ["Cs", "8j", 0.2209, 0.3279, 0], ["Al", "4b", 0.5, 0, 0.25], ["Sb", "8j", 0.1678, 0.5887, 0]], "relaxed_in": "r²SCAN+rVV10", "starting_structure": "a calculated one from the Open Quantum Materials Database"}, "values": {"refractive_index_at_long_wavelengths": 2.66, "electronic_permittivity": 7.05, "refractive_index_at_589_nm": 3.05, "refractive_index_at_589_nm_by_polarisation": {"along a": 3.05, "along b": 2.88, "along c": 3.28}, "birefringence_at_long_wavelengths": 0.216, "birefringence_at_589_nm": 0.402, "abbe_number": null, "onset_of_direct_absorption_at_1_per_μm_eV": 1.57, "onset_above_band_gap_eV": 0.34, "onset_of_direct_absorption_at_10_per_μm_eV": 1.99, "direct_absorption_at_589_nm_per_μm": 16, "efficiency_of_an_ideal_solar_cell_0.5_μm_thick_by_direct_absorption_percent": 22.9}, "ground_state": {"method": "r²SCAN+rVV10", "program": "dft", "energy_above_hull_meV_per_atom": 17, "magnetic_order": "none"}, "notes_on_the_results": {"notes": ["Every transition is moved up by 0.33 eV, which makes the least direct gap 1.23 eV, as in HSE06. That is also its band gap.", "The transition across r²SCAN+rVV10's least direct gap, at Γ, is forbidden or nearly so: its Kane energy 2|p|²/m is under 0.01 eV. The first transition at that point whose mean Kane energy is 1 eV or more lies 0.32 eV higher.", "Direct absorption that is under 1 per μm, but can still matter in a thick piece, begins at the least direct gap of 1.23 eV.", "Some polarisation reaches 1 per μm at 1.55 eV, and at 1.73 eV all of them do, a spread of 0.18 eV. By axis, it is first reached at 1.55 eV along a, 1.55 eV along b and 1.73 eV along c.", "Up to 8 eV, the mean ε₂, smoothed by 0.1 eV, has peaks of 8.1 at 2.8 eV and 11 at 4.0 eV.", "Light of 589 nm lies above the direct gap, so the index there is the real part of a complex one, which we haven't tested and which can change fast with the wavelength. The mean index rises by 0.1926 from 656 to 486 nm, for an Abbe number of 10.6, which doesn't count, since the crystal absorbs at or near those wavelengths.", "Sunlight (AM1.5G) offers 38.7 mA/cm² above the band gap of 1.23 eV, of which a film 500 nm thick on a mirror, with no reflection at its front, absorbs 27.0. With only the radiative loss of a perfect absorber with that gap, a film's efficiency would be 22.9%."]}, "run_times": {"this_property": ["HSE06 single point with band energies (12 atoms, 32 k-points, bands at 5 k-points): 39 s on 32 vCPUs (Intel Xeon).", "r²SCAN+rVV10 single point with independent-particle optics (12 atoms, 72 k-points, 36-point k-mesh for the optics, 147 bands, k·p interpolation between the k-points): 1.8 min on 4 vCPUs (Intel Xeon).", "r²SCAN+rVV10 single point with independent-particle optics (12 atoms, 72 k-points, 1 k-point for the optics, 23 empty bands): 64 s on 4 vCPUs (Intel Xeon).", "Together these used 32 vCPU-minutes."]}}